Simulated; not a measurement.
{"formula": "Bi3SbO7", "space_group": "P-1", "property": "point defect", "of": {"defect": "O vacancy", "site": ["O", "2i", 0.4703, 0.3775, 0.1839]}, "method": {"name": "DD-RSH-CAM supercell at one k-point, with the atoms held where r²SCAN left them after a search in PBEsol, and corrected for its size", "program": "Our DFT code for the hybrid's energies, with VASP 6.6.1 for the search and the defect's orbitals, our DFT code for the band gap and the permittivities, and pydefect 0.10.1 for the correction", "known_error": "Seven anion vacancies' levels were 0.2 eV from measured ones on average. Those checks against measurement, and any on this hybrid's levels in the notes, took its energies from VASP, and weren't repeated with our DFT code's, which are used here."}, "notes": ["In our tests on nine oxides of Zn, Cd or main-group metals, DD-RSH-CAM's gap was always wider than the measured one, by 0.7 eV on average. So this gap may be too wide, and levels may lie nearer one edge or both than is given.", "The remaining notes are on the crystal's structure and ground state.", "With spin–orbit coupling a gap in r²SCAN is usually too narrow, so it needn't be nearer the real one than the gap without."], "caution": "Some of these results are doubtful; see the notes after them.", "values": {"host_band_gap_eV": 4.18, "stable_charges": [2, 0], "further_charges_may_be_stable": true, "transition_levels": [{"charges": "+2/0", "above_valence_band_eV": 2.55, "below_conduction_band_eV": 1.63}]}, "structure": {"cell": {"a": 6.643, "b": 7.032, "c": 7.62, "alpha": 73.5, "beta": 89.24, "gamma": 75.84}, "sites": [["Bi", "2i", 0.2611, 0.543, 0.3678], ["Bi", "2i", 0.2647, 0.4962, 0.8777], ["Bi", "2i", 0.4883, 0.009, 0.2557], ["Sb", "1a", 0, 0, 0], ["Sb", "1b", 0, 0, 0.5], ["O", "2i", 0.0942, 0.9279, 0.2687], ["O", "2i", 0.1118, 0.7026, 0.6189], ["O", "2i", 0.1141, 0.7017, 0.0355], ["O", "2i", 0.2738, 0.0576, 0.524], ["O", "2i", 0.2741, 0.0499, 0.9424], ["O", "2i", 0.4703, 0.3775, 0.1839], ["O", "2i", 0.4722, 0.3381, 0.6371]], "relaxed_in": "r²SCAN", "starting_structure": "a measured one from the Crystallography Open Database"}, "ground_state": {"method": "r²SCAN", "program": "our DFT code", "energy_above_hull_meV_per_atom": 0, "magnetic_order": "none"}, "notes_on_the_results": {"notes": ["Charges from +2 to 0 were calculated, in a supercell of 66 atoms whose images lie 10.0 Å apart. There, at one mean-value k-point, away from Γ, VASP relaxed nine defect structures with PBEsol, and then, with r²SCAN, the best at each charge that the defect held. A relaxation stops, often at its first step in the second functional, once it is predicted to gain under 4 meV more in the first or 8 meV in the second, and that gain is counted. One that runs out of steps may have up to 50 meV left. The size correction (after Kumagai and Oba) uses a static permittivity of 18 to 54 by axis. Of three sites it is on the one that is lowest at a charge of +2, by 0.50 and 1.34 eV in PBEsol. Its other charges were started only there, and on another site its levels may differ. Of the seven sites that O has, only three were calculated.", "VASP then ran DD-RSH-CAM on three of the defect's structures and on the perfect cell, with the atoms held. Those are the states that were stable in r²SCAN or might become so, and the hybrid hasn't tested any other charge. The valence-band top is the perfect cell's highest level, moved by r²SCAN's step from its k-point to the true top, and the gap of 4.2 eV is DD-RSH-CAM's by our DFT code. These values leave out spin–orbit coupling, which narrows the ground state's gap by 0.25 eV. DD-RSH-CAM's share of exact exchange falls from 100% at short range to 19% at long range, which is the inverse of the crystal's electronic permittivity, and is half way between at 0.4 Å. Our DFT code then ran each of VASP's DD-RSH-CAM supercells again, with its own PAW files, starting from VASP's spins, and sought no other spin. The hybrid's energies and forces, the potentials for its size corrections and the perfect cell's levels are all our DFT code's. VASP's runs give only the shapes and heights of the defect's orbitals, which decide whether a state counts, and the atoms' shares of the spin.", "As the Fermi level rises through the gap, the defect's charge goes from +2 to 0. (+2/0) lies 2.55 eV above the valence-band top and 1.63 eV below the conduction-band bottom. It takes more than one electron at once, but there the charge +1 lies 0.06 eV higher, so near that a negative U isn't shown. No negative state was found to be stable in the gap.", "Counting from the valence-band top, the study from r²SCAN's energies, in HSE06's gap of 3.5 eV, has (+2/0) at 2.11 eV. That puts (+2/0) 1.42 eV below HSE06's conduction-band bottom.", "At a charge of +2, its 4 nearest Bi (at first 2.15 to 2.53 Å away) move by 0.1 to 0.4 Å outwards. At a charge of 0, its 4 nearest Bi (at first 2.15 to 2.53 Å away) move by up to 0.2 Å outwards and 0.3 Å inwards.", "At a charge of +2, DD-RSH-CAM leaves a force of 0.9 eV/Å, net of any in the perfect cell, on an atom, so that state might gain up to some tenths of an eV by relaxing.", "No run was made at a negative charge, since the search stops where PBEsol shows no level of the defect's own for more electrons, so such a state isn't ruled out.", "The remaining notes are on the crystal's structure and ground state.", "Without spin–orbit coupling, a wide gap in r²SCAN of an oxide of Bi is typically within about 10% of the measured edge of absorption."]}, "run_times": {"this_property": ["Our DFT code, r²SCAN DFPT permittivity and Born charges with their ground state (22 atoms, 48 k-points, further k-points of its own for the field's response): 4 s on one H100 GPU.", "Our DFT code, RPA@r²SCAN dielectric matrix at one q-point with its ground state (22 atoms, 2 k-points, 1,378 empty bands, 150 eV screening cutoff): 32 s on 16 vCPUs (AMD EPYC).", "Our DFT code, DD-RSH-CAM single point (22 atoms, 36 k-points): 2.4 min on 16 vCPUs (AMD EPYC).", "Our DFT code, DD-RSH-CAM's screened stand-in single point with band energies (22 atoms, 36 k-points, bands at 3 k-points): 6.4 min on 16 vCPUs (AMD EPYC).", "Our DFT code, r²SCAN single point (22 atoms, 36 k-points): 13 s on 4 vCPUs (Intel Xeon 6975P-C).", "Our DFT code, HSE06 single point with band energies (22 atoms, 36 k-points, bands at 3 k-points): 4.4 min on 16 vCPUs (AMD EPYC).", "Our DFT code, r²SCAN single point with band energies (22 atoms, 60 k-points, bands at 4 k-points): 10 s on 16 vCPUs (AMD EPYC).", "Our DFT code, r²SCAN DFPT Γ-point phonons, permittivity and Born charges with their ground state (22 atoms, 48 k-points, further k-points of its own for the field's response): 2.1 min on 16 vCPUs (AMD EPYC).", "pydefect, finite-size charge corrections, 12 runs: 2 to 4 s each on 4 vCPUs (AMD EPYC), summing to 29 s.", "Our DFT code, DD-RSH-CAM single point of a supercell, 4 runs (1 k-point): from 7.5 min (66 atoms) to 14 min (65 atoms, spin-polarised) on 4 vCPUs (Intel Xeon), summing to 40 min.", "Its runs, timed or not, include those on the perfect crystal, and the semilocal search for the defect's structures."]}}